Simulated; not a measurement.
{"formula": "Ca10Si6F", "space_group": "I-42m", "property": "surface energy and work function", "of": {"face": "(1 1 2)", "terminations": ["2 Ca, with Si at 0.23 Å beneath it as cut", "Ca, with Ca2F at 0.61 Å, Ca at 1.19 Å and 2 Ca at 1.49 Å beneath it as cut"]}, "method": {"name": "r²SCAN on a slab", "program": "dft", "known_error": "In our r²SCAN tests on four faces of Fe and Ni, work functions were 0.25 to 1.0 eV too low, and Fe's mean surface energy matched measurement; other magnets' are untested."}, "notes": ["The slab was started in the crystal's magnetic order, and no other was tried at the face.", "The surface stress is rough: in our test on one face of a metal, it went from 0.8 to 1.9 N/m with the mesh and the thickness.", "The cut breaks 17.3 Ca–Si (3.08 to 3.67 Å), 9.2 Ca–Ca (3.48 to 3.58 Å) and 1.0 Ca–F (2.34 Å) bonds per nm², for the two new faces together.", "The slab's two sides differ, so its energy and stress are their means, and any pair of numbers is in the order of the terminations.", "The slab is bare and stoichiometric. A learned potential (PET-OMat) chose its cut and starting positions, from which r²SCAN relaxed it, with its middle held. A reconstruction may have been missed, and no other thickness was tried."], "caution": "The crystal's structure or ground state is in some doubt; see the notes after the results.", "structure": {"cell": {"a": 7.63, "c": 14.673}, "sites": [["Ca", "4d", 0, 0.5, 0.25], ["Ca", "8i", 0.1676, 0.1676, 0.101], ["Ca", "8i", 0.18, 0.18, 0.3904], ["Si", "4c", 0, 0.5, 0], ["Si", "8i", 0.1117, 0.1117, 0.7473], ["F", "2a", 0, 0, 0]], "relaxed_in": "r²SCAN", "starting_structure": "a calculated one from the Materials Project", "slab": {"atoms": 51, "thickness_A": 13.0, "surface_cell": {"a": 9.11, "b": 10.79, "gamma": 90.0}}}, "values": {"mean_surface_energy_J_per_m2": 0.85, "work_function_eV": [3.06, 2.72], "mean_tensile_surface_stress_averaged_over_directions_N_per_m": 0.8, "outer_atoms_move_out_from_slab_middle_A": [{"Ca": -0.04}, {"Ca": 0.04}]}, "ground_state": {"method": "r²SCAN", "program": "dft", "energy_above_hull_meV_per_atom": 6, "magnetic_order": "ferromagnetic", "kind_of_order_is_decided_in_this_method": false}, "notes_on_the_results": {"notes": ["Another cut of this face gives 0.76 J/m², as the mean of its two sides.", "The remaining notes are on the crystal's structure and ground state.", "The magnetic order is undecided, since the lowest states are too close to rank with confidence. DFT often gives a metal weak moments that the real one lacks, so this one's may not be real."]}, "run_times": {"this_property": ["The learned potential PET-OMat, first guess at the structure, which DFT may not use (17 atoms): 8 s on 4 vCPUs (Intel Xeon).", "The learned potential PET-OMat, screening and relaxations of candidate slabs, 3 runs (at most 96 atoms): from 54 s (1 face) to 3.8 min (13 faces) on 16 vCPUs, summing to 6.1 min.", "r²SCAN relaxation in a fixed cell, 6 runs (spin-polarised, cell with vacuum): from 91 s (34 atoms, 20 k-points, 5 steps) to 11 min (51 atoms, 16 k-points, 6 steps) on 16 vCPUs, summing to 38 min.", "r²SCAN single point, 10 runs (spin-polarised): from 82 s (17 atoms, 480 k-points) to 15 min (68 atoms, 32 k-points, cell with vacuum) on 16 vCPUs, summing to 66 min.", "Together these used 29 vCPU-hours.", "These runs were for 6 cuts of its faces together."]}}